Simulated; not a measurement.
{"material": "amorphous SiO₂/largely crystalline HfO₂ with an oxide layer of 50% Sr and 50% Ti", "family": "dipole layers between amorphous silica and largely crystalline hafnia", "design": {"dopant": "Sr", "codopant": "Ti", "share": 50}, "added_cations_1e14_per_cm2": {"Sr": 3.63, "Ti": 3.63}, "method": "Learned potentials made this structure. NEP89 quenched the two films, and PET-MAD relaxed them, and then, with every mass set to 25 u, melted the middle of the stack at 5000 K, held it at 3200 K for 4.5 ps, cooled it to 1400 K in 9 ps and then to 100 K, and relaxed it. r²SCAN at 500 eV (PAW, Γ point, dipole correction) then relaxed it for up to 12 steps, towards 0.12 eV/Å. Atoms tagged 0 stayed where the potentials put them, and those tagged 2 moved as one body. The undoped stacks' and crystalline oxides' values were calculated beforehand in the DFT code, with the same PAW files. A threshold shift is the vacuum step of a blank, which is the same stack with a layer of HfO₂, less this stack's.", "check_against_measurements": "This method missed its check: for six elements, differences between mean shifts were 0.32 V off, where 0.25 was allowed and predicting no change gives 0.44. That supports a large change's direction, and not its size. The other quantities are unchecked. Measured with Sr alone, in other stacks: the most negative of five caps of unknown dose (Kirsch et al., Applied Physics Letters, 2008), whose shifts were 0.25 to 0.6 V in size (Sivasubramani et al., VLSI Symposium 2007). Measured with Ti alone, in other stacks: about +0.25 V for 1 nm of its oxide (Maeng et al., Applied Physics Letters 96, 082905, 2010).", "limits": "There is no silicon channel, gate metal or fixed charge, and the layer was put at the interface by hand. The potentials have no explicit long-range electrostatics. PET-MAD's energies favour large dipoles more than r²SCAN's do, so it probably exaggerates differences between layers. The slab's free faces can set its gap. The melt's height is fixed by an assumed volume for each oxide, which the added thickness mostly repeats.", "note": "This is one small glass. Its step scatters from glass to glass by 0.6 to 1.2 V, depending on the layer, so only the mean of many is a prediction. A state's shares are as the DFT code divides it among the atoms, and another division would give other shares.", "zero_of_the_shifts": "The blank only adds HfO₂ to HfO₂, which should shift nothing, yet its vacuum step lies 0.26 ± 0.05 V from that of the stack with no layer, for an unknown cause. So the zero of these shifts is unsure by about that much, and those from the blank were mostly more negative than the measured ones.", "threshold_shift_of_all_cells_V": {"mean": -0.597, "standard_error": 0.075, "cells": 128, "mean_from_the_stack_with_no_layer": -0.332}, "r2SCAN": {"vacuum_step_hafnia_less_silica_eV": 0.028, "slab_gap_eV": 2.61, "highest_filled_state_shares": {"O": 0.95, "Si": 0.0, "Hf": 0.05, "Sr": 0.0, "Ti": 0.0}, "lowest_empty_state_shares": {"O": 0.22, "Si": 0.01, "Hf": 0.02, "Sr": 0.01, "Ti": 0.75}, "threshold_shift_V": -1.869, "largest_force_left_eV_per_angstrom": 0.105, "dopants": {"Sr": {"effective_coordination_number": 5.7, "oxygen_bond_angstrom": 2.568, "share_of_its_oxygens_on_Si": 0.57, "share_of_its_oxygens_on_Hf": 0.43}, "Ti": {"effective_coordination_number": 4.03, "oxygen_bond_angstrom": 1.85, "share_of_its_oxygens_on_Si": 0.5, "share_of_its_oxygens_on_Hf": 0.44}}, "Si_O_Si_bridges": 41, "oxygens_on_one_Si": 14, "O_O_bonds": 0}, "structure_from_the_learned_potentials": {"cell_angstrom": [10.5, 10.5, 29.0], "elements": "O Si O Si O O Si Si O Si O Si O O O O Si O O O O Si Si O O O Si O O O O O Si O O O O Si O O O O Si O O Si Si Si O O O Si O O Si O O O O O O Si Si O O O O O Si Si Si Si O Hf O O Hf O O O Hf Hf O O O Hf O Hf O Hf O O Hf O O O O Hf O O O O O Hf Hf O O Hf Hf O O Hf Hf O Hf O O Hf O O O O O O O O Hf O Hf O Hf O O O O O O Hf O O O Hf Hf Hf Sr O Ti O Sr O Sr Ti O O Sr Ti O Ti O O O O O O", "tags": "00111000011111000101011110011001010101110110101111110011011000000000001111222222211212111121222212111111212122222222212111122221112212121111211111111111111111111111", "positions_angstrom": [[10.264, 2.8, 5.399], [2.263, 7.018, 6.943], [4.202, 6.605, 13.594], [6.259, 9.116, 12.129], [3.575, 7.48, 11.117], [3.798, 2.827, 8.188], [10.419, 5.594, 7.439], [8.931, 3.667, 5.908], [3.517, 6.931, 5.94], [3.708, 7.824, 12.703], [5.512, 1.889, 9.859], [3.858, 2.244, 9.706], [7.658, 5.29, 12.376], [3.052, 1.025, 10.256], [2.628, 7.058, 8.524], [5.298, 7.05, 7.764], [6.586, 6.3, 8.356], [3.621, 0.772, 15.434], [7.691, 7.498, 8.421], [8.944, 6.639, 10.555], [1.378, 5.684, 6.76], [0.929, 8.171, 14.047], [4.911, 1.179, 16.332], [9.187, 2.577, 9.919], [10.496, 0.367, 10.722], [4.754, 1.205, 6.247], [3.985, 2.627, 6.584], [5.706, 9.871, 10.809], [10.066, 3.315, 14.415], [5.816, 10.239, 8.217], [1.142, 0.468, 6.029], [4.827, 8.989, 12.943], [9.658, 3.0, 8.469], [6.202, 0.733, 15.447], [2.437, 2.69, 6.035], [2.696, 4.654, 12.965], [10.167, 6.987, 8.215], [7.489, 6.313, 11.197], [1.008, 3.266, 11.714], [4.797, 2.795, 16.648], [7.506, 3.908, 5.121], [1.256, 8.329, 10.457], [6.194, 0.397, 9.665], [3.308, 9.922, 7.339], [7.773, 0.544, 10.014], [5.055, 7.336, 6.177], [0.392, 9.561, 9.827], [9.064, 7.526, 9.224], [6.544, 5.731, 9.919], [7.441, 9.763, 13.063], [9.392, 9.029, 9.577], [2.245, 4.275, 11.46], [1.452, 8.335, 6.435], [1.031, 9.946, 8.436], [2.313, 7.117, 10.125], [3.574, 3.56, 10.733], [5.306, 8.948, 5.953], [1.844, 5.63, 10.626], [6.763, 7.668, 11.695], [5.923, 6.235, 5.311], [10.247, 4.506, 8.621], [1.723, 9.815, 7.014], [6.281, 4.722, 5.883], [6.855, 5.044, 7.372], [4.933, 3.802, 5.954], [8.547, 2.899, 7.29], [9.44, 5.187, 6.217], [0.447, 2.175, 7.884], [0.943, 2.064, 6.314], [4.836, 10.209, 6.912], [3.783, 5.099, 14.083], [9.067, 1.186, 10.745], [2.394, 8.346, 19.625], [0.448, 4.153, 18.582], [0.517, 6.431, 23.815], [0.511, 8.872, 23.877], [9.266, 2.484, 23.454], [2.262, 6.48, 21.857], [4.012, 6.43, 23.814], [2.263, 1.232, 21.873], [2.262, 7.726, 23.446], [2.319, 6.676, 16.538], [7.405, 2.872, 16.785], [9.263, 9.205, 22.064], [7.421, 5.509, 20.004], [5.765, 2.484, 23.454], [5.728, 8.297, 18.829], [9.319, 2.264, 16.156], [9.072, 0.896, 17.762], [2.248, 6.405, 19.654], [5.76, 6.484, 21.856], [0.64, 5.218, 20.228], [0.516, 5.067, 22.338], [2.263, 3.95, 22.057], [7.514, 8.873, 23.879], [0.514, 3.629, 23.873], [6.231, 2.908, 19.184], [9.263, 7.728, 23.447], [7.503, 0.304, 20.038], [5.801, 5.178, 18.044], [2.811, 8.645, 16.464], [0.838, 2.324, 19.301], [3.806, 2.291, 19.595], [5.722, 6.468, 19.621], [4.013, 10.319, 22.355], [4.056, 5.308, 20.163], [9.266, 6.48, 21.86], [2.195, 0.955, 19.754], [7.515, 10.32, 22.357], [5.765, 3.955, 22.06], [7.515, 1.187, 23.832], [2.264, 2.482, 23.455], [0.513, 10.319, 22.355], [9.267, 3.95, 22.055], [7.517, 5.067, 22.336], [0.517, 1.185, 23.831], [4.012, 8.871, 23.875], [9.412, 1.274, 19.683], [4.015, 1.185, 23.83], [0.734, 1.815, 16.481], [4.045, 10.334, 20.184], [8.851, 0.639, 14.908], [0.43, 0.004, 20.243], [5.765, 9.209, 22.067], [7.517, 3.629, 23.869], [5.764, 1.236, 21.873], [5.763, 7.727, 23.446], [5.176, 0.342, 17.749], [4.297, 3.819, 18.425], [3.266, 5.2, 15.587], [4.013, 5.066, 22.338], [2.262, 9.205, 22.064], [7.092, 5.308, 15.669], [9.264, 1.231, 21.874], [9.509, 4.229, 17.16], [7.512, 6.432, 23.81], [2.426, 0.142, 17.944], [3.75, 8.949, 18.345], [9.027, 3.238, 19.494], [3.682, 6.826, 18.112], [4.013, 3.628, 23.871], [5.639, 1.125, 19.765], [1.779, 0.263, 16.004], [7.658, 4.16, 18.384], [9.106, 5.718, 14.431], [0.981, 6.336, 17.938], [7.094, 1.167, 13.845], [10.04, 8.132, 13.197], [3.389, 0.635, 12.605], [8.339, 8.349, 15.48], [7.43, 9.66, 17.39], [6.346, 3.81, 15.458], [0.515, 9.416, 15.048], [1.299, 1.17, 13.772], [6.13, 3.563, 11.845], [0.144, 2.306, 13.079], [2.423, 4.315, 18.179], [9.02, 9.356, 14.305], [1.072, 6.804, 14.868], [7.405, 2.951, 14.18], [8.911, 1.606, 12.302], [2.316, 8.533, 13.223], [5.025, 4.09, 14.004], [5.753, 1.356, 12.752]]}, "structure_after_r2SCAN": {"cell_angstrom": [10.5, 10.5, 29.0], "elements": "O Si O Si O O Si Si O Si O Si O O O O Si O O O O Si Si O O O Si O O O O O Si O O O O Si O O O O Si O O Si Si Si O O O Si O O Si O O O O O O Si Si O O O O O Si Si Si Si O Hf O O Hf O O O Hf Hf O O O Hf O Hf O Hf O O Hf O O O O Hf O O O O O Hf Hf O O Hf Hf O O Hf Hf O Hf O O Hf O O O O O O O O Hf O Hf O Hf O O O O O O Hf O O O Hf Hf Hf Sr O Ti O Sr O Sr Ti O O Sr Ti O Ti O O O O O O", "tags": "00111000011111000101011110011001010101110110101111110011011000000000001111222222211212111121222212111111212122222222212111122221112212121111211111111111111111111111", "positions_angstrom": [[10.264, 2.8, 5.399], [2.263, 7.018, 6.943], [4.086, 6.65, 13.632], [6.09, 9.072, 12.078], [3.485, 7.4, 11.126], [3.798, 2.827, 8.188], [10.419, 5.594, 7.439], [8.931, 3.667, 5.908], [3.517, 6.931, 5.94], [3.542, 7.816, 12.7], [5.478, 1.889, 9.846], [3.826, 2.239, 9.701], [7.596, 5.288, 12.384], [3.008, 1.014, 10.211], [2.628, 7.058, 8.524], [5.298, 7.05, 7.764], [6.586, 6.3, 8.356], [3.34, 0.753, 15.281], [7.691, 7.498, 8.421], [8.9, 6.664, 10.568], [1.378, 5.684, 6.76], [0.694, 8.116, 13.933], [4.601, 1.188, 16.191], [9.155, 2.549, 9.895], [10.455, 0.359, 10.715], [4.754, 1.205, 6.247], [3.985, 2.627, 6.584], [5.608, 9.842, 10.752], [9.914, 3.306, 14.286], [5.816, 10.239, 8.217], [1.142, 0.468, 6.029], [4.651, 9.001, 12.881], [9.658, 3.0, 8.469], [5.913, 0.749, 15.318], [2.437, 2.69, 6.035], [2.579, 4.738, 12.888], [10.167, 6.987, 8.215], [7.446, 6.316, 11.205], [0.98, 3.213, 11.644], [4.478, 2.808, 16.466], [7.506, 3.908, 5.121], [1.199, 8.303, 10.431], [6.146, 0.395, 9.667], [3.308, 9.922, 7.339], [7.724, 0.507, 10.0], [5.055, 7.336, 6.177], [0.366, 9.561, 9.814], [9.057, 7.526, 9.226], [6.534, 5.713, 9.907], [7.239, 9.749, 13.01], [9.371, 9.04, 9.531], [2.174, 4.266, 11.403], [1.452, 8.335, 6.435], [1.031, 9.946, 8.436], [2.247, 7.082, 10.106], [3.531, 3.556, 10.719], [5.306, 8.948, 5.953], [1.749, 5.586, 10.528], [6.629, 7.628, 11.675], [5.923, 6.235, 5.311], [10.247, 4.506, 8.621], [1.723, 9.815, 7.014], [6.281, 4.722, 5.883], [6.855, 5.044, 7.372], [4.933, 3.802, 5.954], [8.547, 2.899, 7.29], [9.44, 5.187, 6.217], [0.447, 2.175, 7.884], [0.943, 2.064, 6.314], [4.836, 10.209, 6.912], [3.652, 5.126, 14.04], [9.012, 1.158, 10.72], [1.958, 8.474, 19.456], [0.019, 4.286, 18.378], [0.05, 6.555, 23.628], [0.044, 8.996, 23.69], [8.799, 2.608, 23.267], [1.795, 6.604, 21.669], [3.545, 6.553, 23.626], [1.796, 1.356, 21.685], [1.795, 7.85, 23.258], [2.029, 6.643, 16.457], [7.055, 2.762, 16.762], [8.796, 9.329, 21.876], [6.965, 5.613, 19.802], [5.298, 2.608, 23.267], [5.33, 8.389, 18.71], [8.992, 2.248, 16.038], [8.744, 0.915, 17.627], [1.788, 6.542, 19.523], [5.293, 6.608, 21.669], [0.19, 5.334, 20.038], [0.049, 5.191, 22.151], [1.796, 4.074, 21.87], [7.047, 8.996, 23.691], [0.047, 3.753, 23.686], [5.781, 3.066, 19.016], [8.796, 7.852, 23.26], [7.068, 0.447, 19.845], [5.321, 5.287, 17.878], [2.497, 8.63, 16.324], [0.426, 2.463, 19.108], [3.351, 2.4, 19.343], [5.238, 6.555, 19.465], [3.546, 10.443, 22.167], [3.567, 5.37, 19.995], [8.799, 6.604, 21.672], [1.752, 1.057, 19.559], [7.048, 10.444, 22.17], [5.298, 4.079, 21.872], [7.048, 1.311, 23.644], [1.797, 2.606, 23.268], [0.046, 10.443, 22.168], [8.8, 4.074, 21.868], [7.05, 5.19, 22.149], [0.05, 1.309, 23.644], [3.545, 8.995, 23.688], [8.986, 1.439, 19.524], [3.548, 1.309, 23.643], [0.4, 1.803, 16.319], [3.611, 10.464, 20.004], [8.607, 0.573, 14.822], [-0.015, 0.145, 20.06], [5.298, 9.333, 21.88], [7.05, 3.753, 23.682], [5.297, 1.36, 21.685], [5.296, 7.851, 23.258], [4.83, 0.384, 17.61], [3.845, 3.928, 18.19], [3.108, 5.19, 15.532], [3.546, 5.19, 22.151], [1.796, 9.329, 21.877], [6.864, 5.174, 15.874], [8.798, 1.355, 21.686], [9.186, 4.27, 16.856], [7.045, 6.556, 23.622], [2.062, 0.204, 17.771], [3.36, 9.044, 18.207], [8.608, 3.395, 19.219], [3.308, 6.915, 18.056], [3.546, 3.752, 23.684], [5.206, 1.278, 19.59], [1.464, 0.274, 15.826], [7.193, 4.315, 18.148], [8.906, 5.658, 14.568], [0.559, 6.48, 17.765], [6.9, 1.122, 13.788], [9.799, 8.084, 13.096], [3.235, 0.665, 12.587], [8.087, 8.295, 15.426], [7.111, 9.636, 17.386], [6.106, 3.702, 15.414], [0.25, 9.354, 14.928], [1.115, 1.125, 13.722], [6.067, 3.584, 11.789], [0.015, 2.311, 12.998], [1.984, 4.481, 17.874], [8.789, 9.288, 14.247], [0.846, 6.742, 14.741], [7.302, 2.898, 14.209], [8.797, 1.584, 12.259], [2.112, 8.486, 13.152], [4.898, 4.121, 13.9], [5.604, 1.395, 12.655]]}, "run_times": ["melt and quench of 2 cells with the learned potential PET-MAD, 64 runs (164 atoms): 2,207 to 5,026 s each on 4 vCPUs (AMD EPYC, Intel Xeon).", "r²SCAN relaxation, 128 runs (164 atoms): 118 to 1,129 s each on 16 vCPUs (AMD EPYC, Intel Xeon).", "HSE06 single point, 4 runs (164 atoms): 443 to 894 s each on 16 vCPUs (AMD EPYC, Intel Xeon)."]}